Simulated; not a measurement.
{"formula": "Sc0.75Zr0.25Ir3B4", "space_group": "P6_3/m", "property": "random alloy", "of": {"alloy": "Sc1-xZrxIr3B4", "x": 0.25}, "method": {"name": "r²SCAN on a special quasirandom cell of 128 atoms, at 0 K and without the entropy of mixing", "program": "The DFT code, and icet 4.0 for the arrangement", "known_error": "We have no test on such alloys, and in our tests on eight alloys of two metals, the mixing energy missed the measured or fitted one by 17 meV per atom on average, and by 48 in Cu–Au."}, "notes": ["In our tests two codes' mixing energies differed by up to 1.3 meV per atom, which here would be 0.06 eV in the interaction parameter.", "The cell holds only 4 Zr atoms, so it is a rough stand-in for a random alloy."], "structure": {"cell": {"a": 7.574, "c": 3.481}, "sites": [[{"Sc": 0.75, "Zr": 0.25}, "2c", "1/3", "2/3", 0.25], ["Ir", "6h", 0.3295, 0.076, 0.25], ["B", "2b", 0, 0, 0], ["B", "6h", 0.4508, 0.4, 0.25]], "relaxed_in": "r²SCAN", "starting_structure": "one between the relaxed ScIr3B4 and ZrIr3B4, both begun in the structure of ScIr3B4, which is a measured one from the Crystallography Open Database"}, "values": {"mixing_energy_meV_per_atom": -3.5, "interaction_parameter_eV_per_shared_site": -0.149, "formation_energy_eV_per_atom": -0.619, "density_g_per_cm3": 12.99, "volume_Å3_per_atom": 10.81, "volume_above_vegards_law_percent": 0.0}, "ground_state": {"method": "r²SCAN", "program": "dft", "energy_above_hull_meV_per_atom": 0}, "notes_on_the_results": {"notes": ["The mixing energy takes the end members on the cell's own k-points, and would be −3.4 meV per atom with them on their usual meshes. In our tests on small cells of metals, the k-points left errors of up to 4 meV per atom in the mixing energy.", "Neither end member was found to have moments, and the cell was calculated without spin. Another cell, which was started with parallel spins on Zr, gave a mixing energy of −3.5 meV per atom, at x = 0.25.", "The structure is the supercell's average, in ScIr3B4's symmetry, and the atoms lie up to 0.04 Å from its sites. A learned potential took the relaxation's first steps, and DFT finished it.", "The formation energy is relative to hcp Sc (ferromagnetic in r²SCAN, unlike the real metal; the moments lower that metal by about 40 meV per Sc atom), ω-Zr (lower in r²SCAN than its usual form), fcc Ir and α-rhombohedral B."]}, "run_times": {"this_property": ["r²SCAN single point, 2 runs (16 atoms): 10 s (250 k-points, light settings) and 12 s (63 k-points, spin-polarised) on 4 vCPUs (AMD EPYC).", "r²SCAN single point, 3 runs (16 atoms): from 5 s (250 k-points, spin-polarised, light settings) to 9 s (686 k-points) on 16 vCPUs (AMD EPYC), summing to 23 s.", "r²SCAN relaxation (16 atoms, 275 k-points, 6 steps): 8 s on 16 vCPUs (AMD EPYC).", "r²SCAN single point with band energies (16 atoms, 297 k-points, bands at 166 k-points): 8 s on 16 vCPUs (AMD EPYC).", "r²SCAN single point with density of states (16 atoms, 144 k-points, 1,152-point k-mesh for the density of states): 6 s on 16 vCPUs (AMD EPYC).", "r²SCAN+SOC single point with density of states (16 atoms, 144 k-points, 1,152-point k-mesh for the density of states): 24 s on 16 vCPUs (AMD EPYC).", "The learned potential PET-MAD, first guess at the structure, which DFT may not use (16 atoms): 13 s on 4 vCPUs (AMD EPYC).", "r²SCAN single point, 2 runs (16 atoms): 10 s (63 k-points, spin-polarised) and 11 s (250 k-points, light settings) on 4 vCPUs (AMD EPYC).", "r²SCAN single point, 7 runs: from 6 s (16 atoms, 250 k-points, spin-polarised, light settings) to 6.2 min (128 atoms, 72 k-points) on 16 vCPUs (AMD EPYC), summing to 12 min.", "r²SCAN relaxation, 2 runs (5 steps): 9 s (16 atoms, 275 k-points) and 8.2 min (128 atoms, 45 k-points) on 16 vCPUs (AMD EPYC).", "r²SCAN relaxation, 2 runs (128 atoms, 45 k-points, spin-polarised, 5 steps): 7.6 to 8.7 min each on 32 vCPUs (AMD EPYC).", "r²SCAN single point with band energies (16 atoms, 297 k-points, bands at 166 k-points): 12 s on 16 vCPUs (AMD EPYC).", "The learned potential PET-OMat, relaxations of the shaken end members, with the choice of their supercell (128 atoms): 36 s on 4 vCPUs (AMD EPYC).", "icet and the learned potential PET-OMat, search for a special quasirandom structure, and its relaxation to start DFT from (128 atoms): 26 s on 4 vCPUs (AMD EPYC).", "Together these used 15 vCPU-hours.", "Of these, the runs added for a random alloy's supercell (methods run: r²SCAN, a learned potential) used 15 vCPU-hours.", "A calculation may also rest on runs that weren't added for it.", "Its runs, timed or not, include those on its pure end members."]}}